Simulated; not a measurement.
{"step": "CH2C(C)C* → CHC(C)C* + H*", "face": "Ru(10-15)", "about": "Part of a network of reactions for the thermal atomic layer deposition of Ru on itself. The slab was cut from the crystal at rev-vdW-DF2's lattice (a = 2.711, c = 4.276 Å), and is 7.2 Å thick, with its lowest 50% of atoms held. It has narrow (0001) terraces, between steps of both close-packed sorts. In rev-vdW-DF2's tests of this slab with Cl, CO and an adatom, a finer k-mesh than the energies' moved an energy of adsorption by up to 0.01 eV (0.6%), a wider cell (where the site was the same) by 0.01 eV (0.6%), and more held layers by 0.13 eV (7.0%), where the percentages are of those energies' mean size.", "method": "Plane-wave PAW DFT in our DFT code. rev-vdW-DF2 made the structures and vibrations, from starts that learned potentials proposed, and r²SCAN+rVV10, optB88-vdW and RPBE are single points on those structures. optB88-vdW is close kin to rev-vdW-DF2, so their agreement shows little, and RPBE has no dispersion, so it binds large fragments too weakly. A star marks what is adsorbed. Each fragment is alone in its cell on a clean face, where a film that grows is crowded and rough. Energies are electronic, with no zero-point energy unless they say so. The slab is Ru80, with its lowest 40 atoms held, in a cell of 1.35 nm² by 22.5 Å, with a dipole correction. Its k-mesh is 2×2 shifted for structures and 3×3 for energies, which are extrapolated from a Gaussian smearing of 0.2 eV. Each energy had a search for lower electronic states. rev-vdW-DF2's also tested for a magnet, and the other methods have spin only where it found one. Wavenumbers are with the slab held still, so by the reduced mass the stretch of a bond to one of its atoms is too low, by up to about half where that atom is much the lighter. Reactants and products are each at their lowest found, and apart, from runs that aren't among those timed here. Atoms count as bonded within 1.22 times the sum of their covalent radii plus 0.1 Å, and hollows of different stacking aren't told apart.", "search": "The learned potential PET-MAD began 18 scans and 40 guesses with the bonds half made, and refined the lowest, which it also tried at 24 other places. Another learned potential climbed from 32 copies of the lowest tops. DFT tried 2 of the lowest paths, and a lower one may exist. Moves between sites and conformers are taken to be faster than the step. One calculator jumped between all these structures, which is the likely cause of any warning on its trajectory's energy.", "known_errors": ["Against 15 barriers of small molecules on Ru, Rh, Ir and NiAl, derived from measurements (three are those of functionals that match molecular beams, one of them RPBE), the mean absolute error was 0.41 eV (46% of the mean size) in rev-vdW-DF2, 0.50 (55%) in r²SCAN+rVV10, 0.35 (39%) in optB88-vdW and 0.16 (18%) in RPBE. On average rev-vdW-DF2 put the 7 from the gas 0.56 eV (77%) too low, the 5 splittings on the surface 0.29 eV (31%) too low and the 3 recombinations 0.28 eV (22%) too high. In rev-vdW-DF2, 29 differences between them of over 0.2 eV (0.87 on average) were 58% off, and 86% had the right sign. So rev-vdW-DF2 missed our pass mark (0.2 eV and 25%, with differences under 50% off and 85% right in sign). RPBE met it. Trends between faces are barely tested. No measured case had a halogen, a precursor or a large ligand, or was on Mo or a silicide.", "A random 162 steps were searched again on PET-MAD alone, about three times as hard and from another seed. In rev-vdW-DF2 its top was over 0.1 eV lower (about 14% of a typical barrier) in 24, and that much higher in 11. Only 10 of the lower ones were converged saddles that lead to the products, and those were at most 0.5 eV lower.", "As a test of the program alone, VASP made r²SCAN+rVV10 single points on the same structures for 1099 steps of smaller fragments without spin. Its barriers differed from our DFT code's by a mean 0.004 eV (0.6% of their mean size), and by at most 0.03."], "outcome": "The top is a saddle that was converged on DFT's forces, with a negative curvature along its mode. DFT relaxations from its two sides gave the structures before and after it. Those could stop at 0.05 eV/Å, so either may be a shelf and no true minimum.", "top_above_the_reactants_eV": {"rev-vdW-DF2": 1.08, "r²SCAN+rVV10": 1.11, "optB88-vdW": 1.19, "RPBE": 1.22, "range": "0.14 eV, 12% of their mean size (0.11 eV without RPBE)"}, "reaction_energy_eV": {"rev-vdW-DF2": 0.63, "r²SCAN+rVV10": 0.61, "optB88-vdW": 0.7, "RPBE": 0.7, "range": "0.09 eV, 14% of their mean size (0.09 eV without RPBE)", "signs": "agree"}, "rates": {"about": "By transition-state theory, at kT/h over the highest in free energy of the top and the two sides, with no tunnelling, diffusion or count of equivalent paths. Where two fragments meet, a constant is per site, and is to be multiplied by both coverages. The adsorbate's atoms vibrate harmonically on a rigid slab, with imaginary modes and those under 50 cm⁻¹ raised to that, which understates the entropy of what is loosely bound.", "°C": [200, 300, 400], "forward": {"rev-vdW-DF2_zero_point_change_to_the_top_eV": -0.2, "rev-vdW-DF2_prefactor_over_the_top_at_300_°C_per_s": "7.5e+12", "log10_rate_constant_per_s": {"rev-vdW-DF2": [3.4, 5.1, 6.3], "r²SCAN+rVV10": [3.1, 4.9, 6.1], "optB88-vdW": [2.2, 4.2, 5.5], "RPBE": [2.0, 4.0, 5.4], "range": [1.4, 1.1, 0.9], "range_without_RPBE": [1.2, 0.9, 0.8]}}, "backward": {"rev-vdW-DF2_zero_point_change_to_the_top_eV": -0.03, "rev-vdW-DF2_prefactor_over_the_top_at_300_°C_per_s": "5.8e+12", "log10_rate_constant_per_s": {"rev-vdW-DF2": [8.2, 9.0, 9.6], "r²SCAN+rVV10": [7.7, 8.6, 9.3], "optB88-vdW": [7.7, 8.6, 9.2], "RPBE": [7.5, 8.4, 9.1], "range": [0.7, 0.6, 0.5], "range_without_RPBE": [0.5, 0.4, 0.4]}}}, "in_rev-vdW-DF2": {"apart": {"CH2C(C)C*": "C to 4 Ru; C to 2 Ru; C to 3 Ru; C to 1 Ru", "CHC(C)C*": "C to 3 Ru; C to 2 Ru (×2); C to 4 Ru", "H*": "H to 2 Ru"}, "along_the_path": {"before": {"eV_against_the_top_on_the_structures_mesh": -1.08, "parting_C4–H5_Å": 1.1, "bonded": "C to 4 Ru; C to 2 Ru; C to 3 Ru; C to 1 Ru"}, "top": {"eV_against_the_top_on_the_structures_mesh": 0.0, "parting_C4–H5_Å": 1.72, "bonded": "C to 4 Ru; C to 2 Ru (×2); C to 3 Ru; H to 1 Ru"}, "after": {"eV_against_the_top_on_the_structures_mesh": -0.22, "parting_C4–H5_Å": 2.67, "bonded": "C to 4 Ru; C to 2 Ru (×2); C to 3 Ru; H to 2 Ru"}}, "at_the_top": {"bonds_to_the_slab_Å": {"C1–Ru(s)": [2.02, 2.15, 2.3, 2.34], "C2–Ru(s)": [2.23, 2.46], "C3–Ru(s)": [1.98, 2.02, 2.19], "C4–Ru(s)": [2.02, 2.32], "H5–Ru(s)": [1.79]}, "own_bonds_Å": {"C1–C2": 1.48, "C2–C3": 1.44, "C2–C4": 1.51, "C4–H6": 1.1}, "bader_charge_e": -1.38, "bader_charges_e": {"C1": -0.52, "C2": -0.05, "C3": -0.48, "C4": -0.31, "H5": -0.1, "H6": 0.07}, "work_function_eV": {"clean": 4.87, "with_it": 4.81}, "d_band_centre_of_the_bonded_atoms_when_clean_eV": -1.44, "largest_move_of_a_slab_atom_Å": 0.23, "wavenumbers_cm-1": "870i 226 286 331 386 412 497 523 567 580 660 730 871 989 1065 1186 1302 2996", "structure_Å": "C1 0.00 0.00 0.20; C2 -0.69 1.21 0.70; C3 -2.07 1.27 0.31; C4 0.20 2.34 1.15; H5 -0.65 3.64 0.42; H6 0.28 2.54 2.23; Ru(s) -0.87 1.33 -1.52; Ru(s) -0.60 -1.34 -1.37; Ru(s) 1.59 1.63 -0.14; Ru(s) 1.67 -1.10 -0.10; Ru(s) -3.31 2.47 -0.64; Ru(s) -3.03 -0.22 -0.65; Ru(s) 1.01 4.16 -0.04"}}, "run_times": ["a search for a fragment's poses with the learned potential PET-MAD (86 atoms): 363 s on 16 vCPUs (AMD EPYC).", "a search for a step's saddles with the learned potential PET-MAD (86 atoms): 434 s on 16 vCPUs (Intel Xeon).", "rev-vdW-DF2 search for a saddle and its ends in our DFT code, with the learned potential PET-MAD choosing the steps (86 atoms): 609 s on 16 vCPUs (AMD EPYC).", "rev-vdW-DF2 relaxation of a slab in our DFT code (80 atoms): 45 s on 16 vCPUs (AMD EPYC).", "rev-vdW-DF2 single point on a slab in our DFT code, with a search for lower electronic states, 3 runs (80 to 86 atoms): 29 to 984 s each on 16 vCPUs (AMD EPYC, Intel Xeon).", "r²SCAN+rVV10 single point on a slab in our DFT code, with a search for lower electronic states, 2 runs (80 to 86 atoms): 156 to 581 s each on 16 vCPUs (AMD EPYC, Intel Xeon).", "optB88-vdW single point on a slab in our DFT code, with a search for lower electronic states, 2 runs (80 to 86 atoms): 54 to 168 s each on 16 vCPUs (AMD EPYC, Intel Xeon).", "RPBE single point on a slab in our DFT code, with a search for lower electronic states, 2 runs (80 to 86 atoms): 37 to 49 s each on 16 vCPUs (AMD EPYC).", "searches for saddles and their ends with a learned potential, and not DFT (86 atoms): 25 s on one shared H100.", "rev-vdW-DF2 force constants of an adsorbate by finite differences in our DFT code (86 atoms): 809 s on 16 vCPUs (AMD EPYC)."]}